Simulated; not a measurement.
{"formula": "Na2AuZn3", "space_group": "R-3m", "property": "optical response and colour of a metal", "method": {"name": "r²SCAN", "program": "dft", "known_error": "In our tests on 21 metals, its reflectance near 633 nm missed the measured one by 4 percentage points in the median, but by 19 to 28 in copper, TiN and AuAl₂, and in an earlier test by 38 in VN."}, "notes": ["The spectrum is that of independent particles, without local fields or spin–orbit coupling. The free electrons' damping isn't calculated, but taken as 0.1 eV. The transitions between bands are smeared by 0.1 eV, and their lifetimes, which would smooth peaks and dips, are left out.", "A reflectance is a flat surface's at normal incidence, and the colour is that of its mirror reflection in daylight. They and ε are means over polarisations. The film is free-standing and has that mean ε, and the sunlight is AM1.5G. The sphere is far smaller than the wavelength, and a value for a range is a mean over photon energy.", "The lowest plasmon is taken as the first energy at which ε₁ rises through zero with an ε₂ under 2, or under 5 if that zero is sharp. The strongest peak of energy loss can lie far higher. Over 8 eV ε₁ often grazes zero, so the plasmon can be many eV wide, and another zero could have counted. Its energy hasn't been tested against measurement."], "caution": "The crystal's structure or ground state is in some doubt; see the notes after the results.", "values": {"unscreened_plasma_energy_of_free_electrons_eV": 6.59, "polarisation_of_plasmon_and_onset": "none, as they are those of the mean ε", "lowest_plasmon_eV": 9.45, "interband_onset_eV": null, "reflectance_percent": {"450 nm": 78, "550 nm": 78, "633 nm": 79, "650 nm": 79}, "permittivity_at_633_nm": {"ε1": -20, "ε2": 14}, "interband_ε2": {"0.5 eV": 60, "0.75 eV": 49, "1 eV": 37, "1.25 eV": 33, "1.5 eV": 24, "2 eV": 13, "3 eV": 4.5, "5 eV": 2.3}, "plasmonic_quality_−ε1/ε2_at_633_nm": 1.5, "colour_CIELAB": {"L*": 91, "a*": 0, "b*": 0, "C*": 0}, "sunlight_absorbed_by_an_opaque_piece_percent": 20, "daylight_through_a_10_nm_film_percent": 28, "width_of_hyperbolic_range_eV": 0.0, "absorption_of_a_small_sphere_in_water_um2_per_um3": {"400 to 700 nm": 15, "700 to 1350 nm": 2.8}, "mean_interband_ε2_from_800_to_2500_nm": 39}, "structure": {"cell": {"a": 5.33, "c": 13.374}, "sites": [["Na", "6c", 0, 0, 0.3728], ["Au", "3a", 0, 0, 0], ["Zn", "9d", 0.5, 0, 0.5]], "relaxed_in": "r²SCAN", "starting_structure": "a calculated one from the Alexandria database"}, "ground_state": {"method": "r²SCAN", "program": "dft", "energy_above_hull_meV_per_atom": 33, "magnetic_order": "none"}, "notes_on_the_results": {"notes": ["With the transitions between bands, the lowest plasmon lies at 9.45 eV, where the mean ε₁ rises through zero and ε₂, with the free electrons' part, is 1.0.", "Up to 8 eV, the mean ε₂ of the transitions between bands has a local peak of 2.6 at 5.3 eV. It is already over 1 at 0.3 eV, the lowest energy that is looked at, so no onset is given. A clear window, in which it stays under 1 just above the plasmon, is looked for only where the plasmon lies under 5 eV.", "At 633 nm, depending on the polarisation, it reflects 77% across c and 83% along c, a contrast of 7 points by the unrounded values.", "Between 0.5 and 5 eV, a small sphere of it in water absorbs with its most prominent peak at 4.42 eV, where its cross-section for each volume is 239 μm² per μm³ and ε is −3.7 + 1.4i for the polarisation that absorbs most. The sphere's plasmon needs ε₁ near −3.5 and a small ε₂.", "The remaining notes are on the crystal's structure and ground state.", "The crystal lies 33 meV per atom above another structure of this formula, one built by analogy with a form of Na₂PtZn₃, in space group P6_3/mmc."]}, "run_times": {"this_property": ["r²SCAN single point with independent-particle optics (6 atoms, 8×8×8 k-mesh, 71 bands, k·p interpolation between the k-points): 51 s on 4 vCPUs (Intel Xeon)."]}}